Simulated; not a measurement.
{"formula": "Cd(NH3)2I2", "space_group": "C2/m", "property": "refractive index and optical absorption", "method": {"name": "r²SCAN+rVV10 by independent particles, moved to HSE06's gap, without excitons, local fields, phonons or spin–orbit coupling", "program": "dft", "known_error": "In our tests on 54 crystals with direct gaps over 1.2 eV, it missed the refractive index measured below the gap by 3% on average, while Abbe numbers were about a quarter too high, and absorption near the edge was often only half the measured."}, "notes": ["Local fields would lower the index and the absorption most for light polarised perpendicular to its chains. If p, d or f levels of I form a band edge, spin–orbit coupling mixes them, which can brighten a weak or forbidden transition, though not one that parity forbids, and can shrink the spread between polarisations.", "The onsets share the error of HSE06's gap. In our tests on 150 semiconductors to which it gave 1 to 4 eV, HSE06 missed the measured gap by 0.3 eV on average, and was up to about 1 eV too narrow in ionic ones.", "The remaining notes are on the crystal's structure and ground state.", "The gap in r²SCAN+rVV10 is typically 20 to 30% too narrow, by our tests.", "With spin–orbit coupling a gap in r²SCAN+rVV10 is usually too narrow, so it needn't be nearer the real one than the gap without."], "caution": "Some of these results are doubtful; see the notes after them.", "structure": {"cell": {"a": 8.995, "b": 8.823, "c": 4.369, "beta": 90.46}, "sites": [["Cd", "2a", 0, 0, 0], ["N", "4i", 0.2521, 0, 0.0043], ["H", "4i", 0.2962, 0, 0.7906], ["H", "8j", 0.2059, 0.4075, 0.8849], ["I", "4h", 0, 0.2426, 0.5]], "relaxed_in": "r²SCAN+rVV10", "starting_structure": "a guess, made by putting other elements into another crystal's structure, and relaxing or resizing it with learned potentials"}, "values": {"refractive_index_at_long_wavelengths": 1.89, "electronic_permittivity": 3.59, "refractive_index_at_589_nm": 1.95, "refractive_index_at_589_nm_by_polarisation": {"at 7° from a": 1.87, "along b": 1.98, "nearly perpendicular to the ab plane": 1.99}, "birefringence_at_long_wavelengths": 0.11, "birefringence_at_589_nm": 0.125, "abbe_number": 24, "onset_of_direct_absorption_at_1_per_μm_eV": 4.25, "onset_above_band_gap_eV": 0.38, "onset_of_direct_absorption_at_10_per_μm_eV": 5.05, "direct_absorption_at_589_nm_per_μm": 0, "efficiency_of_an_ideal_solar_cell_0.5_μm_thick_by_direct_absorption_percent": 0.0}, "ground_state": {"method": "r²SCAN+rVV10", "program": "dft", "energy_above_hull_meV_per_atom": 0, "magnetic_order": "none"}, "notes_on_the_results": {"notes": ["Every transition is moved up by 0.54 eV, which makes the least direct gap 3.88 eV, as in HSE06. That is also its band gap.", "The transition across r²SCAN+rVV10's least direct gap, at Γ, is forbidden or nearly so: its Kane energy 2|p|²/m is under 0.01 eV. The first transition at that point whose mean Kane energy is 1 eV or more lies 0.14 eV higher.", "Direct absorption that is under 1 per μm, but can still matter in a thick piece, begins at the least direct gap of 3.88 eV.", "Some polarisation reaches 1 per μm at 4.05 eV, and at 4.46 eV all of them do, a spread of 0.41 eV. The first polarisation lies along a and the last along c, 89° apart.", "Up to 11 eV, the mean ε₂, smoothed by 0.1 eV, has peaks of 7.3 at 6.7 eV and 6.0 at 7.6 eV.", "Spin–orbit coupling, which is left out, narrows the least direct gap by 0.13 eV, and may move the onsets by as much."]}, "run_times": {"this_property": ["HSE06 single point with band energies (11 atoms, 36 k-points, bands at 5 k-points): 10 s on 16 vCPUs (AMD EPYC).", "r²SCAN+rVV10 single point with independent-particle optics (11 atoms, 120 k-points, 60-point k-mesh for the optics, 72 bands, k·p interpolation between the k-points): 1.9 min on 4 vCPUs (Intel Xeon).", "r²SCAN+rVV10 single point with independent-particle optics (11 atoms, 120 k-points, 1 k-point for the optics, 19 empty bands): 20 s on 4 vCPUs (Intel Xeon).", "Together these used 12 vCPU-minutes."]}}